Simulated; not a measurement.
{"formula": "LaGeS3", "space_group": "P2_1/c", "property": "effective masses", "method": {"name": "r²SCAN without spin–orbit coupling or phonons, as the bare bands' conductivity masses, averaged over each edge's carriers at 300 K", "program": "The DFT code and BoltzTraP2 26.3.1", "known_error": "In our tests against HSE06 with spin–orbit coupling, r²SCAN's mean masses were 8% off for the electrons of 12 semiconductors and 13% off for the holes of nine, which were mostly too light."}, "notes": ["A carrier's mass is the harmonic mean over directions.", "The distance to the next band is the least at one k-point, among the states within 0.1 eV of the edge.", "Coordinates of k are in the reciprocal axes of the conventional cell.", "The remaining notes are on the crystal's structure and ground state.", "The gap in r²SCAN is typically 20 to 30% too narrow, by our tests."], "values": {"electron_mass_mₑ": 1.4, "electron_masses_by_direction_mₑ": {"at 11° from the normal to the bc plane": 0.73, "along b": 1.6, "at 11° from c": 8.2}, "electron_density_of_states_mass_mₑ": 1.9, "effective_density_of_conduction_states_at_300_K_per_cm3": 6.4e+19, "conduction_bottom_at": "zone-boundary point k = (0.5, 0, 0)", "distance_to_the_next_conduction_band_eV": 0.03, "hole_mass_mₑ": 1.2, "hole_masses_by_direction_mₑ": {"at 12° from the normal to the bc plane": 0.78, "at 12° from c": 1.4, "along b": 2.0}, "hole_density_of_states_mass_mₑ": 1.2, "effective_density_of_valence_states_at_300_K_per_cm3": 3.5e+19, "valence_top_at": "Γ", "distance_to_the_next_valence_band_eV": 0.27}, "structure": {"cell": {"a": 6.782, "b": 7.669, "c": 11.247, "beta": 124.44}, "sites": [["La", "4e", 0.2139, 0.1254, 0.2528], ["Ge", "4e", 0.1502, 0.604, 0.0711], ["S", "4e", 0.0697, 0.1801, 0.9298], ["S", "4e", 0.2921, 0.6878, 0.9452], ["S", "4e", 0.4193, 0.0198, 0.777]], "relaxed_in": "r²SCAN", "starting_structure": "a calculated one from the Alexandria database"}, "ground_state": {"method": "r²SCAN", "program": "dft", "energy_above_hull_meV_per_atom": 21, "magnetic_order": "none"}, "run_times": {"this_property": ["r²SCAN single point with band energies, 5 runs (20 atoms, 24 k-points): from 13 s (bands at 39 k-points) to 54 s (bands at 320 k-points) on 16 vCPUs (AMD EPYC), summing to 2.6 min.", "BoltzTraP2, band interpolation and Boltzmann transport (20 atoms, 11 bands, 519 irreducible k-points): 5 s on 4 vCPUs (AMD EPYC).", "Together these used 41 vCPU-minutes."]}}